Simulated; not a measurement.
{"material": "amorphous Ge₂₄Se₆₅S₁₁", "family": "selector and phase-change alloys", "design": {"base": "Se", "second": "Ge", "second_percent": 24, "third": "S", "third_percent": 11, "fourth": null, "fourth_percent": 0}, "nominal_atomic_percent": {"Ge": 24.0, "S": 11.0, "Se": 65.0}, "method": "One cell of this glass, which learned potentials quenched from the melt and DFT then relaxed. One cell's values scatter about the glass's. The melts were cooled under a load, which was chosen to bring six trial glasses near their measured densities. So fast a quench leaves more disorder than a real glass has, and the composition may really crystallise or unmix. VASP then calculated the cells in r²SCAN+rVV10 at one k-point, without spin. A cell counts as relaxed if no force is over 0.15 eV/Å. A learned potential proposes how the ions follow a strain or a field, and directions in which it slides are pinned. That can leave one cell's modulus a fifth too high. The moduli are Voigt's averages, an upper bound. Neighbours are counted within 0.4 Å of the sum of their covalent radii but not across four-membered rings, and their means are over the atoms. The mean bond length averages each kind of bond's median. The formation energy is from the elements' crystals and molecules, whose runs had their own cutoff and k-meshes, with no correction. The electrons' responses are plain r²SCAN's. The spectrum is of independent electrons on a finer mesh, with the empty bands raised by HSE06's shift. Tauc's line is fitted where α is 100,000 to 400,000 per cm. The index is at 1550 nm, from that spectrum alone. The index leaves out the defects' absorption, below the Tauc gap or under 0.25 eV in r²SCAN. A nearly gapless cell's index can be a fifth from the others'.", "check_against_measurements": {"summary": "Against measurements on chalcogenide films and glasses, this method's mean error, and its root-mean-square error in a change, were: density 3% low and 4% (32 cases, and 1 with no value); Young's modulus 14% low and 20% (32 cases); index 7% high and 11% (18 cases); dielectric constant κ 4% high and 24% (8 cases, and 2 with no value); Tauc gap 22% low and 29% (27 cases). Over amorphous materials of all sorts, they were 1% high and 2% for 50 bond lengths, and 1% high and 13% for 53 coordination numbers. Between like materials the Tauc gap did no better than predicting no change. There were too few cases to judge dielectric constant κ. No formation energy or thermal conductivity was compared.", "properties": {"density": {"bar": "met", "least_change_taken_as_resolved": "10%"}, "Young's modulus": {"bar": "missed, with an error in a change of 20%, against a bar of 13% and 44% for predicting no change", "least_change_taken_as_resolved": "22%"}, "refractive index": {"bar": "missed, with an error in a change of 11%, against a bar of 3.5% and 22% for predicting no change", "least_change_taken_as_resolved": "13%"}, "mean bond length": {"bar": "missed, with an error in a change of 2.7% among films, against a bar of 2% and 22% for predicting no change", "least_change_taken_as_resolved": "4%"}, "mean coordination number": {"bar": "missed, with an error in a change of 13% (15% among films), against a bar of 10% and 69% for predicting no change", "least_change_taken_as_resolved": "17%"}}, "failed": {"Tauc gap, between like materials": "an error in a change of 29%, against a bar of 9% and 24% for predicting no change"}}, "atoms_in_the_cell": {"Ge": 24, "S": 11, "Se": 65}, "density_g_per_cm3": 4.003, "youngs_modulus_gpa": 15.254, "mean_coordination": 2.48, "mean_bond_length_angstrom": 2.353, "formation_energy_ev_per_atom": -0.134, "bulk_modulus_gpa": 11.981, "shear_modulus_gpa": 5.922, "failures": [], "structure_from_the_learned_potential": {"cubic_cell_side_angstrom": 14.465, "positions_angstrom": {"Ge": [[4.647, 4.583, 11.493], [9.044, 12.143, 2.827], [12.474, 7.582, 13.76], [13.151, 10.316, 8.467], [1.417, 5.071, 8.151], [2.11, 1.142, 1.632], [8.7, 1.561, 8.734], [8.09, 4.757, 10.621], [3.364, 14.042, 4.479], [3.382, 13.382, 11.79], [5.215, 8.981, 0.843], [12.846, 6.6, 7.602], [1.371, 8.469, 0.454], [3.482, 11.631, 0.538], [10.254, 6.499, 11.986], [3.897, 5.923, 0.085], [14.359, 2.911, 2.538], [12.222, 4.891, 1.77], [0.928, 11.159, 3.033], [5.526, 14.12, 8.926], [10.174, 13.752, 14.392], [13.487, 11.869, 5.995], [5.234, 10.73, 9.696], [10.601, 13.718, 10.68]], "S": [[4.827, 7.021, 1.826], [9.535, 13.944, 8.728], [11.664, 11.431, 7.225], [0.392, 10.427, 7.03], [3.904, 0.014, 2.344], [7.269, 3.168, 4.326], [8.95, 0.53, 1.364], [10.57, 8.487, 12.994], [12.569, 4.736, 8.812], [10.298, 4.235, 0.937], [4.227, 3.689, 0.236]], "Se": [[1.235, 14.135, 12.561], [3.035, 11.466, 10.446], [11.062, 6.566, 6.015], [12.552, 7.229, 1.648], [7.152, 3.786, 2.227], [12.579, 8.212, 9.352], [10.041, 8.738, 3.16], [1.222, 12.242, 0.921], [3.329, 9.5, 13.735], [8.235, 10.131, 3.835], [1.53, 6.138, 0.209], [2.358, 3.982, 11.227], [5.269, 7.597, 8.137], [10.472, 11.636, 0.974], [9.601, 6.371, 9.693], [11.364, 11.504, 11.143], [1.441, 8.841, 2.785], [14.108, 9.324, 13.527], [4.687, 9.817, 7.573], [12.389, 0.808, 10.574], [0.573, 14.225, 8.222], [6.477, 9.006, 10.757], [14.218, 3.352, 8.208], [4.786, 13.069, 13.678], [6.902, 12.392, 9.761], [8.782, 2.504, 10.905], [11.61, 8.604, 4.84], [12.075, 1.798, 12.662], [4.13, 12.935, 7.364], [5.723, 4.486, 5.225], [6.573, 1.359, 7.703], [12.905, 4.136, 3.931], [3.41, 4.181, 7.461], [7.349, 8.813, 14.296], [10.763, 0.897, 4.211], [8.792, 5.43, 2.068], [2.303, 1.562, 7.726], [4.737, 6.721, 12.513], [2.37, 11.849, 4.764], [8.363, 5.39, 12.89], [2.236, 3.325, 2.615], [12.478, 5.685, 12.343], [13.111, 11.5, 3.658], [9.927, 13.173, 4.779], [12.392, 0.077, 14.203], [7.309, 10.371, 12.58], [0.543, 6.712, 6.663], [8.925, 13.867, 12.375], [7.361, 13.504, 1.819], [1.56, 6.001, 10.363], [7.343, 7.239, 7.087], [5.95, 4.702, 9.533], [14.102, 14.161, 6.089], [6.586, 6.653, 4.95], [13.646, 3.632, 0.394], [2.381, 1.589, 5.396], [11.449, 1.51, 6.338], [0.014, 0.529, 2.575], [13.596, 11.578, 10.438], [4.873, 10.849, 2.296], [4.344, 0.752, 10.646], [2.12, 1.534, 13.704], [5.436, 13.416, 5.439], [9.763, 2.967, 7.149], [5.702, 3.185, 13.121]]}}, "structure_relaxed_by_dft": {"cubic_cell_side_angstrom": 14.421, "positions_angstrom": {"Ge": [[4.64, 4.528, 11.44], [8.959, 12.07, 2.943], [12.533, 7.601, 13.625], [13.028, 10.268, 8.401], [1.447, 5.029, 8.074], [2.175, 1.078, 1.645], [8.624, 1.629, 8.641], [8.056, 4.812, 10.555], [3.407, 13.956, 4.524], [3.452, 13.275, 11.795], [5.217, 8.937, 0.899], [12.815, 6.547, 7.584], [1.427, 8.465, 0.464], [3.515, 11.624, 0.624], [10.285, 6.522, 11.873], [3.929, 5.878, 0.092], [0.009, 2.94, 2.502], [12.306, 4.909, 1.68], [0.889, 11.166, 3.033], [5.543, 14.032, 8.891], [9.912, 13.766, 0.041], [13.369, 11.889, 5.966], [5.294, 10.641, 9.615], [10.51, 13.767, 10.7]], "S": [[4.858, 6.959, 1.857], [9.574, 14.02, 8.661], [11.524, 11.339, 7.132], [0.341, 10.453, 6.993], [3.944, 14.342, 2.36], [7.28, 3.006, 4.031], [8.516, 0.479, 1.425], [10.63, 8.518, 12.87], [12.55, 4.673, 8.762], [10.362, 4.252, 0.884], [4.238, 3.63, 0.214]], "Se": [[1.286, 14.039, 12.507], [3.109, 11.359, 10.45], [11.05, 6.527, 5.968], [12.581, 7.258, 1.559], [7.185, 3.862, 2.018], [12.559, 8.166, 9.339], [10.035, 8.683, 3.195], [1.227, 12.224, 0.914], [3.403, 9.506, 13.725], [8.278, 10.065, 4.04], [1.562, 6.119, 0.288], [2.35, 3.925, 11.175], [5.202, 7.526, 8.119], [10.313, 11.624, 1.026], [9.592, 6.388, 9.592], [11.232, 11.541, 11.108], [1.407, 8.844, 2.792], [14.189, 9.323, 13.411], [4.654, 9.747, 7.517], [12.307, 0.897, 10.886], [0.706, 14.083, 8.194], [6.547, 8.902, 10.656], [14.218, 3.292, 8.098], [4.849, 13.026, 13.701], [6.978, 12.292, 9.625], [8.721, 2.543, 10.823], [11.714, 8.5, 4.762], [11.454, 1.976, 12.765], [4.083, 12.851, 7.385], [5.69, 4.181, 5.076], [6.485, 1.357, 7.648], [12.974, 4.2, 3.867], [3.456, 4.206, 7.381], [7.333, 8.8, 14.263], [10.766, 0.958, 4.168], [8.862, 5.468, 2.03], [2.249, 1.581, 7.764], [4.736, 6.684, 12.465], [2.332, 11.798, 4.78], [8.387, 5.449, 12.819], [2.369, 3.279, 2.603], [12.512, 5.688, 12.232], [13.02, 11.518, 3.616], [9.904, 13.214, 4.802], [11.983, 0.496, 0.084], [7.288, 10.306, 12.495], [0.551, 6.732, 6.651], [8.783, 13.799, 12.355], [7.122, 13.28, 2.023], [1.541, 5.938, 10.309], [7.245, 7.084, 7.007], [5.917, 4.711, 9.462], [13.947, 14.185, 6.17], [6.419, 6.41, 4.92], [13.753, 3.625, 0.333], [2.515, 1.583, 5.41], [11.333, 1.712, 6.279], [0.059, 0.55, 2.588], [13.453, 11.587, 10.353], [4.819, 10.752, 2.41], [4.508, 0.682, 10.724], [2.141, 1.487, 13.661], [5.456, 13.215, 5.457], [9.559, 3.104, 7.024], [5.753, 3.183, 13.071]]}}, "run_times": ["melt and quench on a learned NEP in LAMMPS, and an anneal on PET-MAD-S 1.6, 6 runs (100 atoms): 773 to 1,845 s each on 4 vCPUs (AMD EPYC, Intel Xeon).", "r²SCAN+rVV10 relaxation in VASP, 6 runs (100 atoms): 464 to 2,314 s each on 16 vCPUs (AMD EPYC).", "r²SCAN response to a field in VASP, 4 runs (100 atoms): 1,613 to 2,755 s each on 16 vCPUs (AMD EPYC).", "r²SCAN+rVV10 force constants in VASP, 4 runs (100 atoms): 794 to 1,029 s each on 16 vCPUs (AMD EPYC).", "r²SCAN+rVV10 elastic constants in VASP, 6 runs (100 atoms): 873 to 2,203 s each on 16 vCPUs (AMD EPYC, Intel Xeon).", "HSE06 levels in VASP, 4 runs (100 atoms): 265 to 1,683 s each on 16 vCPUs (AMD EPYC).", "r²SCAN optical spectrum in VASP, 4 runs (100 atoms): 513 to 1,118 s each on 16 vCPUs (AMD EPYC)."]}